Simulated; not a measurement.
{"formula": "SrNbP", "space_group": "P4/nmm", "property": "optical response and colour of a metal", "method": {"name": "r²SCAN+rVV10", "program": "dft", "known_error": "In our tests on 21 metals, its reflectance near 633 nm missed the measured one by 4 percentage points in the median, but by 19 to 28 in copper, TiN and AuAl₂, and in an earlier test by 38 in VN."}, "notes": ["The spectrum is that of independent particles, without local fields or spin–orbit coupling. The free electrons' damping isn't calculated, but taken as 0.1 eV. The transitions between bands are smeared by 0.1 eV, and their lifetimes, which would smooth peaks and dips, are left out.", "A reflectance is a flat surface's at normal incidence, and the colour is that of its mirror reflection in daylight. They and ε are means over polarisations. The film is free-standing and has that mean ε, and the sunlight is AM1.5G. The sphere is far smaller than the wavelength, and a value for a range is a mean over photon energy. The dip is the lowest clear local minimum from 390 to 750 nm, and its place is only rough.", "Local fields would change ε most for light polarised perpendicular to its layers.", "The lowest plasmon is taken as the first energy at which ε₁ rises through zero with an ε₂ under 2, or under 5 if that zero is sharp. The strongest peak of energy loss can lie far higher. Over 8 eV ε₁ often grazes zero, so the plasmon can be many eV wide, and another zero could have counted. Its energy hasn't been tested against measurement."], "structure": {"origin_choice": 2, "cell": {"a": 3.921, "c": 10.147}, "sites": [["Sr", "2c", 0.25, 0.25, 0.3077], ["Nb", "2a", 0.75, 0.25, 0], ["P", "2c", 0.25, 0.25, 0.8297]], "relaxed_in": "r²SCAN+rVV10", "starting_structure": "a calculated one from the Open Quantum Materials Database"}, "values": {"unscreened_plasma_energy_of_free_electrons_eV": 2.51, "least_unscreened_plasma_energy_over_polarisations_eV": 0.94, "polarisation_of_plasmon_and_onset": "across c", "lowest_plasmon_eV": 14.92, "interband_onset_eV": null, "reflectance_percent": {"450 nm": 40, "550 nm": 39, "633 nm": 37, "650 nm": 37}, "permittivity_at_633_nm": {"ε1": 6.8, "ε2": 10}, "dip_in_reflectance": {"wavelength_nm": 730, "reflectance_percent": 35}, "interband_ε2": {"0.5 eV": 36, "0.75 eV": 15, "1 eV": 11, "1.25 eV": 12, "1.5 eV": 10, "2 eV": 10, "3 eV": 15, "5 eV": 6.6}, "colour_CIELAB": {"L*": 68, "a*": 0, "b*": -1, "C*": 2}, "sunlight_absorbed_by_an_opaque_piece_percent": 57, "daylight_through_a_10_nm_film_percent": 37, "width_of_hyperbolic_range_eV": 0.23, "absorption_of_a_small_sphere_in_water_um2_per_um3": {"400 to 700 nm": 14, "700 to 1350 nm": 9.1}, "mean_interband_ε2_from_800_to_2500_nm": 15}, "ground_state": {"method": "r²SCAN+rVV10", "program": "dft", "energy_above_hull_meV_per_atom": 101, "magnetic_order": "none"}, "notes_on_the_results": {"notes": ["The free electrons' plasma energy is 2.51 eV (3.0 across c and 0.9 along c). The plasmon is given for light polarised across c, where the crystal conducts best. That polarisation's ε₁ first rises through zero at 1.12 eV, but with an ε₂ of 11 that is too damped to count as a plasmon. The lowest zero that is sharp, or has little loss, is the plasmon at 14.92 eV.", "Up to 8 eV, the mean ε₂ of the transitions between bands has local peaks of 15 at 3.0 eV and 7.6 at 5.5 eV. For light polarised across c, the ε₂ of the transitions between bands is already over 1 at 0.3 eV, the lowest energy that is looked at, so no onset is given. A clear window, in which it stays under 1 just above the plasmon, is looked for only where the plasmon lies under 5 eV.", "At 633 nm, depending on the polarisation, it reflects 36% across c and 41% along c, a contrast of 5 points.", "Between 0.5 and 5 eV, a small sphere of it in water absorbs with its most prominent peak at 3.80 eV, where its cross-section for each volume is 63 μm² per μm³ and ε is −3.1 + 4.7i for the polarisation that absorbs most. The sphere's plasmon needs ε₁ near −3.5 and a small ε₂.", "From 0.61 eV to 0.84 eV the crystal is hyperbolic: ε₁ is negative for one polarisation and positive for another, and in both larger in size than ε₂. The loss matters least at 0.70 eV, where ε is −31 + 23i across c and 19 + 13i along c. Its lower end is set by the negative ε₁, and just beyond it ε is −39 + 40i across c. Its upper end is set by the positive ε₁, and just beyond it ε is 15 + 16i along c."]}, "run_times": {"this_property": ["r²SCAN+rVV10 single point with independent-particle optics (6 atoms, 384 k-points, 192-point k-mesh for the optics, 93 bands, k·p interpolation between the k-points): 27 s on 4 vCPUs (AMD EPYC)."]}}